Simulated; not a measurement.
{"formula": "BaIn2Te2Se2", "space_group": "Cccm", "property": "orbital make-up of the electronic states", "method": {"name": "r²SCAN+rVV10, with Löwdin's projections of the states", "program": "our DFT code", "known_error": "In our tests on 61 crystals, our DFT code and VASP agreed within 0.05 eV on a centre and 1 point on a share nine times in ten, but another choice of orbitals often changes a share by 10 to 60% of itself, and typically moves a centre by 0.1 eV, or by 0.3 for an early metal's d and 0.7 for a metal's p."}, "notes": ["Our DFT code projects the states on free atoms' orbitals, made orthogonal by Löwdin's method, and our own script averages over energy, so counts and shares are approximate.", "A shell's centre is the mean energy of the middle 80% of its filled states, over all its element's atoms, and its marks are the means around their 10% and 90% points. Its count includes its share of the bonds, so a formally empty shell has one too.", "Energies are from the valence-band top, and states are counted down to −17 eV. A shell may have gaps between its marks, so its centre is a mean and needn't be a level. Weight in a distant band can pull a mark far out, and the centre too.", "The shares of the highest filled and the lowest empty state are means over any states that are degenerate with them. Those within 0.3 eV can differ, since a flatter band nearby can outweigh that state.", "The rest of the states lies in shells that aren't named, such as most elements' outer s, or in no orbital, as between the atoms. Most metals' empty p shells aren't projected on, so their neighbours' counts and shares take in part of that weight.", "The empty d shell of Ba is projected on for the shares, and not for the counts.", "The d shell of Ba is wide enough to take in part of the neighbours' states, so its weight in the filled states can be too high.", "These states are calculated without spin–orbit coupling, which would split Ba 5p, In 5p, Se 4p and Te 5p.", "The remaining notes are on the crystal's structure and ground state.", "The gap in r²SCAN+rVV10 is typically 20 to 30% too narrow, by our tests.", "With spin–orbit coupling a gap in r²SCAN+rVV10 is usually too narrow, so it needn't be nearer the real one than the gap without."], "values": {"filled_shells": {"Ba 5p": {"electrons_per_atom": 6.0, "centre_eV": -12.61, "lower_mark_eV": -12.9, "upper_mark_eV": -11.7}, "In 5s": {"electrons_per_atom": 1.1, "centre_eV": -5.39, "lower_mark_eV": -11.4, "upper_mark_eV": -3.3}, "In 5p": {"electrons_per_atom": 1.7, "centre_eV": null, "lower_mark_eV": null, "upper_mark_eV": -1.1}, "Te 5s": {"electrons_per_atom": 1.8, "centre_eV": -10.14, "lower_mark_eV": -11.1, "upper_mark_eV": -6.9}, "Te 5p": {"electrons_per_atom": 4.6, "centre_eV": -1.5, "lower_mark_eV": -4.0, "upper_mark_eV": -0.5}, "Se 4p": {"electrons_per_atom": 4.8, "centre_eV": -1.72, "lower_mark_eV": -4.2, "upper_mark_eV": -0.6}}, "shares_within_0.3_eV_of_the_valence_band_top_percent": {"Te 5p": 49, "Se 4p": 44, "In 5p": 3, "Ba 5d": 2, "the rest": 2}, "shares_within_0.3_eV_of_the_conduction_band_bottom_percent": {"In 5s": 42, "Te 5p": 20, "Se 4p": 15, "Ba 5d": 11, "In 5p": 5, "Te 5s": 1, "the rest": 6}, "shares_of_the_highest_filled_state_percent": {"Se 4p": 52, "Te 5p": 43, "In 5p": 2, "the rest": 2}, "shares_of_the_lowest_empty_state_percent": {"In 5s": 48, "Ba 5d": 18, "Se 4p": 17, "Te 5p": 13, "In 5p": 1, "the rest": 3}}, "structure": {"cell": {"a": 7.017, "b": 11.779, "c": 11.765}, "sites": [["Ba", "4a", 0, 0, 0.25], ["In", "8l", 0.009, 0.2682, 0], ["Te", "8k", 0.25, 0.25, 0.3194], ["Se", "8l", 0.2217, 0.081, 0]], "relaxed_in": "r²SCAN+rVV10", "starting_structure": "a calculated one, made by putting other elements into a structure from the Materials Project or the Crystallography Open Database and relaxing it with the learned potential PET-OMat"}, "ground_state": {"method": "r²SCAN+rVV10", "program": "our DFT code", "energy_above_hull_meV_per_atom": 17, "magnetic_order": "none"}, "notes_on_the_results": {"notes": ["Part of In 5p lies far down, among the s bands, which pull its lower mark down to −11.8 eV, and can pull its centre too, which comes out at −4.54 eV, so neither is given as a value.", "The highest energy at which Ba 5p holds most of the states is −12.52 eV, with no empty range between that and the next filled states."]}, "run_times": {"this_property": ["Our DFT code, r²SCAN+rVV10 single point with density of states, 2 runs (14 atoms, 48 k-points, 405-point k-mesh for the density of states): 38 to 47 s each on 16 vCPUs (AMD EPYC).", "Of these, the runs added for the analysis of the shells (methods run: r²SCAN+rVV10) used 13 vCPU-minutes.", "Of these, the runs added for the analysis of the band edges (methods run: r²SCAN+rVV10) used 10 vCPU-minutes.", "A calculation may also rest on runs that weren't added for it."]}}